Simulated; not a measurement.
{"formula": "MnFe2", "space_group": "I4_1/amd", "property": "magnetic ground state among collinear orders", "method": {"name": "r²SCAN", "program": "dft", "known_error": "On metals of V to Ni other than oxides and halides in our tests, it told rightly whether a magnet has a net moment or is an antiferromagnet in 82 of 96, made strong magnets' net moments 14% too large on average, and gave moments to 13 of 22 that have no magnetic order. Its competing phases and elements may have used any of our builds. Put on one zero, their energies agreed within 0.13 meV per atom in nine of ten, but about one magnetic run in fifty ended in another state."}, "notes": ["The moments are spins alone, and a site's is that within a sphere whose radius is about 0.4 of its atom's shortest bond.", "A label such as Fe1 counts that element's sites, in the structure's order.", "r²SCAN puts the magnetic metals Cr, Fe and Co too low in energy beside many of their compounds, so one that has been made can seem unstable, most of all where that element is among its competing phases.", "Plain r²SCAN's moments in the antiferromagnetic metals that we tested were about right where the measured ones are large, but 1 to 2 μB too high where those are about 2 μB or less. Plain r²SCAN also gives moments, small or large, to many metals that have no magnetic order.", "r²SCAN's large moments on Mn made several metals' volumes over 5% too large in our tests."], "caution": "Some of these results are doubtful; see the notes after them.", "values": {"magnetic_order": "antiferromagnetic", "kind_of_order_is_decided_in_this_method": true, "net_moment_μB_per_formula_unit": 0.0, "site_moments_μB": {"Mn": [3.49, -3.49], "Fe1": [3.04, -3.04], "Fe2": [2.9, -2.9]}, "list_of_orders": [{"order": "the ground state's order (spins opposed in none of the Fe2–Mn pairs at 2.62 Å, none of the Fe1–Mn pairs at 2.63 Å, all of the Fe2–Fe2 pairs at 2.63 Å and all of the Fe2–Mn pairs at 2.66 Å)", "energy_meV_per_magnetic_atom": -29}, {"order": "parallel spins", "energy_meV_per_magnetic_atom": 0}, {"order": "spins opposed in 1/4 of the Fe2–Mn pairs at 2.62 Å, half of the Fe1–Mn pairs at 2.63 Å, half of the Fe2–Fe2 pairs at 2.63 Å and 3/4 of the Fe2–Mn pairs at 2.66 Å", "energy_meV_per_magnetic_atom": 8.3}, {"order": "spins opposed in all of the Fe2–Mn pairs at 2.62 Å, all of the Fe1–Mn pairs at 2.63 Å, all of the Fe2–Fe2 pairs at 2.63 Å and none of the Fe2–Mn pairs at 2.66 Å", "energy_meV_per_magnetic_atom": 50}, {"order": "Fe opposed to Mn (spins opposed in all of the Fe2–Mn pairs at 2.62 Å, all of the Fe1–Mn pairs at 2.63 Å, none of the Fe2–Fe2 pairs at 2.63 Å and all of the Fe2–Mn pairs at 2.66 Å)", "energy_meV_per_magnetic_atom": 51}]}, "structure": {"origin_choice": 2, "cell": {"a": 3.731, "c": 22.106}, "sites": [["Mn", "8e", 0, 0.25, 0.2906], ["Fe", "8e", 0, 0.25, 0.1247], ["Fe", "8e", 0, 0.25, 0.7973]], "relaxed_in": "r²SCAN", "starting_structure": "a calculated one from the Alexandria database"}, "ground_state": {"method": "r²SCAN", "program": "dft", "energy_above_hull_meV_per_atom": 101}, "notes_on_the_results": {"notes": ["By their coarse meshes of k-points, the list's energies can be several meV off.", "Spins are parallel out to 2.54 Å, and opposed in all of the Mn–Mn pairs at 2.59 Å and in none of the Fe1–Fe1 pairs at 2.64 Å. The spins form (001) layers 1.8 to 1.9 Å apart, three up and three down.", "This is the lowest state found from 70 collinear starts. The list's distances and energies, per Mn or Fe atom, are from rougher runs with fewer k-points, on the structure relaxed from parallel spins. With the two compared states relaxed and with the full k-points, this state lies 54 meV per Mn or Fe atom below parallel spins. The list leaves out further states, from +17.8 up."]}}